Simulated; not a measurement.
{"formula": "Ba3AlO", "space_group": "Pm-3m", "property": "surface energy and work function", "of": {"face": "(1 0 0)", "terminations": ["BaAl, with Ba2O at 2.72 Å beneath it as cut", "Ba2O, with BaAl at 2.72 Å beneath it as cut"]}, "method": {"name": "r²SCAN+rVV10 on a slab", "program": "dft", "known_error": "In our r²SCAN tests on four faces of Fe and Ni, work functions were 0.25 to 1.0 eV too low, and Fe's mean surface energy matched measurement; other magnets' are untested."}, "notes": ["The slab was started in the crystal's magnetic order, and no other was tried at the face.", "The surface stress is rough: in our test on one face of a metal, it went from 0.8 to 1.9 N/m with the mesh and the thickness.", "The moments are sizes, for each element's outermost atoms, however deep those lie. Each is within a sphere whose radius is about 0.4 of its atom's shortest bond, so a change in that bond at the face changes the value by that alone.", "The cut breaks 13.5 Ba–Al (3.85 Å) and 3.4 Ba–O (2.72 Å) bonds per nm², for the two new faces together.", "The slab's two sides differ, so its energy and stress are their means, and any pair of numbers is in the order of the terminations.", "The slab is bare and stoichiometric. A learned potential (PET-OMat) chose its cut and starting positions, from which r²SCAN+rVV10 relaxed it, with its middle held. A reconstruction may have been missed, and no other thickness was tried."], "caution": "The crystal's structure or ground state is in some doubt; see the notes after the results.", "structure": {"cell": {"a": 5.442}, "sites": [["Ba", "3c", 0, 0.5, 0.5], ["Al", "1a", 0, 0, 0], ["O", "1b", 0.5, 0.5, 0.5]], "relaxed_in": "r²SCAN+rVV10", "starting_structure": "a calculated one from the Alexandria database", "slab": {"atoms": 10, "thickness_A": 10.9, "surface_cell": {"a": 5.44, "b": 5.44, "gamma": 90.0}}}, "values": {"mean_surface_energy_J_per_m2": 0.56, "work_function_eV": [2.66, 2.52], "mean_tensile_surface_stress_averaged_over_directions_N_per_m": 0.7, "outer_atoms_move_out_from_slab_middle_A": [{"Ba": 0.07, "Al": -0.39}, {"Ba": 0.04, "O": -0.15}], "moment_within_spheres_of_topmost_atoms_μB": [{"Al": 0.58}, {"Al": 0.21}], "their_moment_within_spheres_in_the_crystal_μB": [{"Al": 0.31}, {"Al": 0.31}]}, "ground_state": {"method": "r²SCAN+rVV10", "program": "dft", "energy_above_hull_meV_per_atom": 17, "magnetic_order": "ferromagnetic"}, "notes_on_the_results": {"notes": ["Another cut of this face gives 0.66 J/m².", "The remaining notes are on the crystal's structure and ground state.", "DFT often gives a metal weak moments that the real one lacks, so this one's may not be real."]}, "run_times": {"this_property": ["The learned potential PET-OMat, first guess at the structure, which DFT may not use (5 atoms): 11 s on 4 vCPUs (AMD EPYC).", "The learned potential PET-OMat, screening and relaxations of candidate slabs, 3 runs (at most 96 atoms): from 29 s (1 face) to 1.9 min (7 faces) on 16 vCPUs, summing to 3.2 min.", "r²SCAN+rVV10 relaxation in a fixed cell, 5 runs (spin-polarised, cell with vacuum): from 32 s (10 atoms, 49 k-points, 5 steps) to 5.0 min (40 atoms, 15 k-points, 5 steps) on 16 vCPUs, summing to 9.5 min.", "r²SCAN+rVV10 single point, 7 runs (spin-polarised): from 19 s (10 atoms, 100 k-points, cell with vacuum) to 3.5 min (40 atoms, 40 k-points, cell with vacuum) on 16 vCPUs, summing to 12 min.", "r²SCAN+rVV10 single point, 3 runs (5 atoms, spin-polarised): from 40 s (1,200 k-points) to 1.8 min (1,344 k-points) on 4 vCPUs (Intel Xeon), summing to 4.0 min.", "Together these used 6.7 vCPU-hours.", "These runs were for 5 cuts of its faces together."]}}